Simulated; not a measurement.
{"formula": "LaNiRhSn2", "space_group": "P4/nmm", "property": "relaxed structure and formation energy", "method": {"name": "r²SCAN", "program": "dft", "known_error": "On alloys and other crystals with few anions or none in our tests, it missed measured formation enthalpies by 0.05 eV per atom and volumes by 1.5% on average. Its competing phases and elements may have used any of our builds. Put on one zero, their energies agreed within 0.13 meV per atom in nine of ten, but about one magnetic run in fifty ended in another state."}, "notes": ["A learned potential took the relaxation's first steps, and DFT finished it. No distortion of lower symmetry was looked for, except any that an order of spins or orbitals brings, so the crystal may be unstable against one.", "The values with spin–orbit coupling rest on a further run, with no atom moved. All the others leave it out.", "The hull is built from a list of measured and predicted phases of these elements, in the same method. Most of those were relaxed by a learned potential and then loosely by DFT, which in a few left the potential's cell as it was.", "In our tests the cohesive energies of 22 transition metals missed by 0.4 eV per atom on average, and a compound carries its elements' errors in proportion.", "The states at the Fermi level are averaged over about 0.1 eV.", "A label such as Sn1 counts that element's sites, in the structure's order.", "The formation energy is relative to double hcp La, ferromagnetic fcc Ni, fcc Rh and grey Sn.", "r²SCAN puts grey tin, the reference for Sn, about 0.1 eV per atom too far below white tin, the metal (against the real difference in Mehl et al., arXiv:2010.07168). So a metal's formation energy can be about 0.1 eV too high for each Sn atom, as our fit to measured intermetallics also finds, with a wide scatter. That changes its energy above the hull only where elemental Sn is a competing phase."], "values": {"formation_energy_eV_per_atom": -0.677, "energy_above_hull_meV_per_atom": 36, "cohesive_energy_eV_per_atom": 4.79, "band_gap_eV": 0.0, "states_at_fermi_level_per_eV_per_atom": 0.68, "unenhanced_sommerfeld_coefficient_mJ_per_K2_per_mol_of_atoms": 1.6, "density_g_per_cm3": 8.41, "volume_Å3_per_atom": 21.25, "magnetic_order": "none", "formation_energy_with_spin_orbit_eV_per_atom": -0.676, "band_gap_with_spin_orbit_eV": 0.0, "states_at_fermi_level_with_spin_orbit_per_eV_per_atom": 0.68, "dimensions_of_bonding": 3, "is_polar": false, "nearest_neighbours_Å": {"Ni–Sn": 2.56, "Rh–Sn": 2.6, "La–Ni": 3.35}, "neighbours": {"La": "4 Ni at 3.35 Å, 9 Sn (4 at 3.47, 4 at 3.51 and 1 at 3.63 Å) and 4 Rh at 3.47 Å", "Ni": "4 Sn at 2.56 Å, 4 Ni at 3.22 Å and 4 La at 3.35 Å", "Rh": "5 Sn (1 at 2.60 and 4 at 2.65 Å) and 4 La at 3.47 Å", "Sn1": "4 Rh at 2.65 Å, 4 Sn at 3.22 Å and 4 La at 3.51 Å [distorted cuboctahedron]", "Sn2": "4 Ni at 2.56 Å, 1 Rh at 2.60 Å and 5 La (4 at 3.47 and 1 at 3.63 Å)"}, "lowest_mixture_of_other_formulas": [{"formula": "LaRh2Sn2", "space_group": "P4/nmm", "share_of_atoms": 0.5, "formation_energy_eV_per_atom": -0.813, "structure_is_from": "OQMD"}, {"formula": "LaNi2Sn2", "space_group": "P2_1/m", "share_of_atoms": 0.5, "formation_energy_eV_per_atom": -0.578, "structure_is_from": "OQMD"}], "energy_above_that_mixture_meV_per_atom": 19}, "structure": {"origin_choice": 2, "cell": {"a": 4.549, "c": 10.272}, "sites": [["La", "2c", 0.25, 0.25, 0.2394], ["Ni", "2a", 0.75, 0.25, 0], ["Rh", "2c", 0.25, 0.25, 0.6329], ["Sn", "2b", 0.75, 0.25, 0.5], ["Sn", "2c", 0.25, 0.25, 0.8862]], "relaxed_in": "r²SCAN", "before_relaxation": {"source": "a calculated one from the Open Quantum Materials Database", "space_group": "P4/nmm", "origin_choice": 2, "cell": {"a": 4.575, "c": 10.318}, "sites": [["La", "2c", 0.25, 0.25, 0.2395], ["Ni", "2a", 0.75, 0.25, 0], ["Rh", "2c", 0.25, 0.25, 0.6332], ["Sn", "2b", 0.75, 0.25, 0.5], ["Sn", "2c", 0.25, 0.25, 0.8854]]}}, "notes_on_the_results": {"notes": ["The crystal lies 36 meV per atom above another structure of this formula, one from OQMD in space group P4/nmm too but with its atoms arranged differently. That structure has a formation energy of −0.713 eV per atom and 20.9 Å³ per atom, and is listed with 10 atoms in its primitive cell. On its own mesh of k-points, that structure's gap is zero in r²SCAN.", "No lower state came from starting with parallel or opposed spins."]}, "run_times": {"relaxation_and_ground_state": ["The learned potential PET-OMat, first guess at the structure, which DFT may not use (10 atoms): 9 s on 4 vCPUs (Intel Xeon).", "r²SCAN single point, 14 runs: from 14 s (10 atoms, 144 k-points, light settings) to 66 s (10 atoms, 144 k-points, spin-polarised, light settings) on 4 vCPUs (Intel Xeon), summing to 9.1 min.", "r²SCAN single point, 2 runs (20 atoms, 72 k-points, spin-polarised, light settings): 25 to 38 s each on 16 vCPUs (Intel Xeon).", "r²SCAN relaxation (10 atoms, 192 k-points, 4 steps): 16 s on 16 vCPUs (Intel Xeon).", "r²SCAN single point with band energies (10 atoms, 216 k-points, bands at 121 k-points): 18 s on 16 vCPUs (Intel Xeon).", "r²SCAN single point with density of states (10 atoms, 147 k-points, 1,176-point k-mesh for the density of states): 14 s on 16 vCPUs (Intel Xeon).", "r²SCAN+SOC single point with density of states (10 atoms, 147 k-points, 1,176-point k-mesh for the density of states): 39 s on 16 vCPUs (Intel Xeon).", "Together these used 77 vCPU-minutes."]}}